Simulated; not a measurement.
{"formula": "LuBiO3", "space_group": "Pnma", "property": "point defect", "of": {"defect": "interstitial H"}, "method": {"name": "r²SCAN supercell at one k-point, searched from several starting structures in PBEsol, corrected for its size, and set against HSE06's band edges", "program": "VASP 6.6.1, with our DFT code for the band edges and the permittivity, and pydefect 0.10.1 for the correction", "known_error": "Hydrogen's levels were 0.07 eV from measured ones on average in eight semiconductors, though in wide gaps it came out deep where a shallow state is also seen; formation energies were 0.5 eV off for Schottky and Frenkel pairs, nearly all in halides, and a like calculation of neutral oxygen vacancies was 0.8 eV off."}, "notes": ["Charges from +1 to −1 were calculated, in a supercell of 80 atoms whose images lie 11.4 Å apart. There, at one mean-value k-point, away from Γ, VASP relaxed twelve defect structures with PBEsol, and then, with r²SCAN, the best at each charge that the defect held. A relaxation stops, often at its first step in the second functional, once it is predicted to gain under 4 meV more in the first or 8 meV in the second, and that gain is counted. One that runs out of steps may have up to 50 meV left. The size correction (after Kumagai and Oba) uses a static permittivity of 25 to 45 by axis.", "Only its likeliest places were calculated, so a lower one may have been missed. Only the nearest neighbours are listed, so longer bonds may be left out. In such a compound of Bi, HSE06's gap may be too wide as well as too narrow, and the levels' depths err with it. The edges' error also passes into the formation energies of charged states, and of those with a shallow or localised carrier.", "The remaining notes are on the crystal's structure and ground state.", "With spin–orbit coupling a gap in r²SCAN is usually too narrow, so it needn't be nearer the real one than the gap without."], "caution": "Some of these results are doubtful; see the notes after them.", "values": {"host_band_gap_eV": 3.96, "stable_charges": [1, -1], "transition_levels": [{"charges": "+1/-1", "above_valence_band_eV": 2.54, "below_conduction_band_eV": 1.42}], "formation_energy_with_fermi_level_at_valence_band_top_eV": {"+1": -1.05, "-1": 4.03}, "formation_energy_with_fermi_level_in_mid_gap_eV": 0.93, "growth_for_these_energies": {"favours_the_defect": "most", "chemical_potentials_from_elements_at_0_K_eV": {"H": -0.71}, "in_equilibrium_with": ["H₂ gas at 1000 K and 1 bar"]}}, "structure": {"cell": {"a": 6.122, "b": 8.282, "c": 5.683}, "sites": [["Lu", "4a", 0, 0, 0], ["Bi", "4c", 0.0333, 0.25, 0.4878], ["O", "4c", 0.4538, 0.25, 0.639], ["O", "8d", 0.1828, 0.5635, 0.669]], "relaxed_in": "r²SCAN", "starting_structure": "a calculated one from the Open Quantum Materials Database"}, "ground_state": {"method": "r²SCAN", "program": "our DFT code", "energy_above_hull_meV_per_atom": 36, "magnetic_order": "none"}, "notes_on_the_results": {"notes": ["Aligned by the mean electrostatic potential, HSE06's valence-band top lies 0.46 eV below r²SCAN's, and its conduction-band bottom 0.17 eV above r²SCAN's, whose gap is 3.33 eV with the supercell's settings. These values leave out spin–orbit coupling, which narrows the ground state's gap by 0.46 eV. Unless it is said below, a deep level stays put while those edges move, so its depth changes by that edge's shift.", "The level (+1/−1) takes more than one electron at once (negative U), and there the charge 0 lies 0.44 eV higher with its electron self-trapped (and its self-interaction taken out).", "At a charge of +1, it has 1 O at 1.00 Å. At a charge of −1, it has 1 Bi at 1.86 Å, and one O atom has moved 1.1 Å away from it.", "The following capture's numbers are only for information, and aren't settled, since one of its two states is never stable. At a charge of 0 the defect can capture a hole from the valence-band top, which frees 2.98 eV. The atoms then move, by 5.5 amu^½ Å in mass-weighted distance, and give 1.47 eV to phonons, so the emission peaks at 1.50 eV. Of that relaxation, 0.28 eV is the correction for the cell's size, mostly for the ions' polarisation beyond it. The motion and its forces are only those within the cell. By the forces that set off that motion, the phonons' mean energy is 36 meV, and so the Huang–Rhys factor is 41. That makes the band 0.54 eV wide at half its height in the cold, and 0.70 eV at 300 K. The two states' parabolas cross 0.38 eV up, which is the classical barrier to capture without light. Any error in HSE06's gap passes into these energies. This capture is at the level (+1/0), 2.98 eV above the valence-band top and 0.98 eV below the conduction-band bottom. That isn't among the levels above, since the state at a charge of 0 misses being stable by 0.44 eV where it comes nearest. In that state the electron traps itself. 56% of its orbital is on one Bi, with 11% on one O nearby. The Bi's 4 bonds to O, of 2.17 to 2.66 Å, change by between −0.02 and +0.51 Å. The Bi moves 0.22 Å relative to those neighbours.", "With the Fermi level at the valence-band top, the formation energy is 1.93 eV at a charge of 0. By these runs that charge is never stable.", "H₂ is taken as no richer than at 1000 K and 1 bar, and all else is at 0 K. Steam and hydrogen's other gaseous compounds are counted only as solids at 0 K, so in a crystal that hydrogen reduces easily the true formation energy is higher. With the Fermi level less than 1.05 eV above the valence-band top its energy is below zero, so it would form until it had pushed the Fermi level back.", "Another form of this crystal is 5 meV per atom lower, so this one may be unstable to a distortion that this supercell can't hold.", "The remaining notes are on the crystal's structure and ground state.", "Without spin–orbit coupling, a wide gap in r²SCAN of an oxide of Bi is typically within about 10% of the measured edge of absorption."]}, "run_times": {"this_property": ["Our DFT code, r²SCAN single point (20 atoms, 36 k-points): 10 s on 4 vCPUs (AMD EPYC).", "Our DFT code, HSE06 single point with band energies (20 atoms, 24 k-points, bands at 3 k-points): 95 s on 16 vCPUs (AMD EPYC).", "Our DFT code, r²SCAN single point with band energies (20 atoms, 64 k-points, bands at 4 k-points): 17 s on 4 vCPUs (AMD EPYC).", "Our DFT code, r²SCAN DFPT Γ-point phonons, permittivity and Born charges with their ground state (20 atoms, 36 k-points, further k-points of its own for the field's response): 74 s on 16 vCPUs (AMD EPYC).", "pydefect, finite-size charge corrections, 18 runs: 2 to 3 s each on 4 vCPUs (AMD EPYC), summing to 46 s.", "Its runs, timed or not, include those on the perfect crystal, and any on an element, but not those behind its hull of competing phases."]}}